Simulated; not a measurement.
{"formula": "MgInGaF6", "space_group": "P312", "property": "Seebeck coefficient against doping and temperature", "of": {"carriers": "holes"}, "method": {"name": "Boltzmann equation at a constant relaxation time, on HSE06's bands with spin–orbit coupling, as our own script fitted them to its levels and r²SCAN's", "program": "The DFT code and BoltzTraP2 26.3.1", "known_error": "In our only tests with gaps over 1 eV in r²SCAN, on three oxides and TiCoSb, whose gaps reach 2.2 eV, it fell short of all 14 measured coefficients, typically by a third."}, "notes": ["BoltzTraP2 interpolated the bands from 119 k-points that symmetry leaves distinct, and misses further points near the edges by about 1 meV.", "Each mass is that of one parabolic band with as many holes and the same conductivity or Seebeck coefficient.", "The values without an axis are for grains of all orientations side by side.", "While one sign of carrier conducts, the coefficient depends on how the relaxation time changes with energy, and not on its length. The second set of values has scattering in proportion to the density of states, which in doped crystals missed measurements by more, nearly always falling short, and sometimes had the wrong sign.", "Doping only moves the Fermi level in the static crystal's bands, which is crude at 10²¹ per cm³. Phonon drag and polarons are left out, and whether the crystal can be so doped or so heated isn't calculated.", "The remaining notes are on the crystal's structure and ground state.", "The gap of a halide in r²SCAN is typically 25 to 35% too narrow, by our tests."], "caution": "Some of these results are doubtful; see the notes after them.", "structure": {"cell": {"a": 5.213, "c": 5.99}, "sites": [["Mg", "1a", 0, 0, 0], ["In", "1d", "1/3", "2/3", 0.5], ["Ga", "1e", "2/3", "1/3", 0], ["F", "6l", 0.3464, 0.0515, 0.823]], "relaxed_in": "r²SCAN", "starting_structure": "a calculated one from the Alexandria database"}, "values": {"net_doping_per_cm3": [1e+18, 1e+19, 1e+20, 1e+21], "seebeck_coefficient_microvolt_per_K": {"300 K": [616, 419, 228, 84], "600 K": [718, 520, 325, 148], "900 K": [771, 573, 375, 186]}, "seebeck_coefficient_with_scattering_by_density_of_states_microvolt_per_K": {"300 K": [553, 356, 168, 25], "600 K": [647, 449, 254, 82], "900 K": [716, 517, 321, 144]}, "seebeck_coefficient_by_axis_microvolt_per_K": {"a": {"300 K": [619, 421, 231, 87], "600 K": [721, 523, 327, 150], "900 K": [772, 574, 376, 186]}, "c": {"300 K": [613, 416, 225, 79], "600 K": [714, 516, 320, 146], "900 K": [769, 571, 374, 186]}}, "conductivity_over_relaxation_time_1e18_per_ohm_m_s": {"300 K": [0.016, 0.16, 1.5, 12], "600 K": [0.012, 0.12, 1.2, 10], "900 K": [0.0094, 0.094, 0.92, 8.2]}, "conductivity_over_relaxation_time_by_axis_1e18_per_ohm_m_s": {"a": {"300 K": [0.014, 0.14, 1.4, 12], "600 K": [0.011, 0.11, 1.1, 9.4], "900 K": [0.0087, 0.087, 0.86, 7.6]}, "c": {"300 K": [0.019, 0.19, 1.9, 14], "600 K": [0.014, 0.14, 1.4, 11], "900 K": [0.011, 0.11, 1.1, 9.2]}}, "fermi_level_below_the_valence_band_top_eV": {"300 K": [-0.12, -0.06, 0.01, 0.11], "600 K": [-0.31, -0.19, -0.07, 0.08], "900 K": [-0.52, -0.34, -0.16, 0.03]}, "conductivity_mass_in_electron_masses": {"300 K": [1.8, 1.8, 1.8, 2.3], "600 K": [2.3, 2.3, 2.4, 2.8], "900 K": [3.0, 3.0, 3.0, 3.5]}, "seebeck_mass_in_electron_masses": {"300 K": [2.6, 2.6, 2.6, 2.9], "600 K": [2.9, 2.9, 2.9, 3.0], "900 K": [2.9, 2.9, 2.9, 2.8]}, "highest_power_factor_over_relaxation_time_1e10_W_per_m_K2_s": {"300 K": 9.8, "600 K": 22, "900 K": 28}, "doping_at_that_power_factor_per_cm3": {"300 K": 4e+20, "600 K": 8e+20, "900 K": 1e+21}, "seebeck_coefficient_at_that_power_factor_microvolt_per_K": {"300 K": 138, "600 K": 161, "900 K": 186}, "gap_of_these_bands_eV": 4.83}, "ground_state": {"method": "r²SCAN", "program": "dft", "energy_above_hull_meV_per_atom": 34, "magnetic_order": "none"}, "notes_on_the_results": {"notes": ["The bands are r²SCAN's, corrected by a fit to HSE06's own levels at 41 k-points. Near the edges the fit misses a point that is left out of it by about 1 meV, on average.", "The bands have a gap of 4.83 eV, against a gap of 4.14 eV in r²SCAN with spin–orbit coupling.", "Within 0.3 eV of their top, the valence bands have maxima at a point near k = (0.33, 0.33, 0.2) (2 valleys). Here k is in the reciprocal axes of the conventional cell. Valleys with a barrier of under 15 meV between them count as one.", "The highest power factor is sought among the dopings of 10¹⁷ to 10²¹ per cm³ that give the coefficient the carriers' own sign, and leave the Fermi level within 0.5 eV of the gap. At 900 K it is still rising at one of those limits."]}, "run_times": {"this_property": ["r²SCAN+SOC single point with band energies, 2 runs (9 atoms, 81 k-points): 11 s (bands at 44 k-points) and 17 s (bands at 113 k-points) on 16 vCPUs (AMD EPYC).", "r²SCAN+SOC single point with band energies, 2 runs (9 atoms, 81 k-points): 8 s (bands at 3 k-points) and 17 s (bands at 9 k-points) on 4 vCPUs (AMD EPYC).", "Gaussian-process model of a hybrid's correction to the bands, 3 runs: 1 s each on 4 vCPUs (Intel Xeon), summing to 3 s.", "HSE06+SOC single point with band energies, 2 runs (9 atoms, 48 k-points, light settings): 2.0 min (bands at 14 k-points) and 2.9 min (bands at 18 k-points) on 16 vCPUs (AMD EPYC).", "BoltzTraP2, band interpolation and Boltzmann transport (9 atoms, 6 bands, 119 irreducible k-points): 5 s on 4 vCPUs (Intel Xeon).", "BoltzTraP2, band interpolation and search for valleys (9 atoms, 6 bands, 119 irreducible k-points): 3 s on 4 vCPUs (Intel Xeon).", "Together these used 87 vCPU-minutes."]}}